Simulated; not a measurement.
{"series": "on hydroxylated rutile SnO₂(110), with 4.7 terminal OH and 4.7 bridging OH per nm²: TiL₄ binds at O–H and loses L as HL", "what_changes": "the ligand L", "about": "These values are gathered from the members' own records, and the series may have further members that aren't given here. A pair of members is compared in the methods that have both. The methods disagree on it if two put it in opposite orders, each by more than any stated margin, and it's otherwise too close to tell if one is within that margin. Signs are counted likewise. A percentage is null where the mean size is within the margin. Agreement between methods doesn't show that they're right.", "quantities": [{"quantity": "the adsorption energy, in eV", "methods_and_checks": ["Plane-wave PAW DFT on slabs in the DFT code, with no zero-point terms. A learned potential proposed the structures, r²SCAN+rVV10 converged them, and any other method is a single point on those. This sort of step missed our check against measurements. Against 4 measured apparent activation energies, of silanes with silica's OH and of water with Al–CH₃, with zero-point terms added, r²SCAN+rVV10 was off by 0.27 eV on average (31% of their mean size), and too low in 2. On the same structures the error was 0.26 eV (30%) in HSE06-D3(BJ), 0.28 eV (33%) in rev-vdW-DF2, 0.48 eV (56%) in RPBE. Of 5 differences over 0.3 eV between those cases, r²SCAN+rVV10 had the right sign in 3, and was off by 0.45 eV (55%) on average. One reference was measured in supercritical CO₂, and one is our slope through two measured rates. No barrier of a metal precursor, or on a nitride, was checked. As a rough test of energies, one molecule's ligand exchanges in r²SCAN+rVV10 released this share of a whole cycle's measured heat, which includes the film's condensation: 72% for Al₂O₃. RPBE has no dispersion term, so can put a state that dispersion binds, as it does a large adsorbed molecule, far too high. The methods' agreement is therefore also counted without it."], "members": [{"member": "Cl", "note": "Its own record lists a doubt. Its barrier is out of a deeper well, in which a bond has already changed.", "r²SCAN+rVV10": -1.03, "HSE06-D3(BJ)": -1.23, "rev-vdW-DF2": -0.62, "RPBE": 0.53}, {"member": "NMe₂", "note": "Its own record lists a doubt. Its largest rise ends at a product far above its lowest.", "r²SCAN+rVV10": -0.9, "HSE06-D3(BJ)": -0.91, "rev-vdW-DF2": -0.82, "RPBE": 0.6}], "agreement": {"margin": 0.03, "all methods but RPBE": {"on_each_member's_sign": {"agree": 2, "disagree": 0}, "on_each_pair's_order": {"agree": 0, "disagree": 1}}, "all methods": {"on_each_member's_sign": {"agree": 0, "disagree": 2}, "on_each_pair's_order": {"agree": 0, "disagree": 1}}, "HSE06-D3(BJ) against r²SCAN+rVV10": {"on_each_member's_sign": {"agree": 2, "disagree": 0}, "on_each_pair's_order": {"agree": 1, "disagree": 0}, "mean_difference": -0.105, "mean_absolute_difference_as_percent_of_the_mean_size": 10.9, "mean_absolute_difference_in_changes_between_members_as_percent_of_their_mean_size": 146.2}, "rev-vdW-DF2 against r²SCAN+rVV10": {"on_each_member's_sign": {"agree": 2, "disagree": 0}, "on_each_pair's_order": {"agree": 0, "disagree": 1}, "mean_difference": 0.245, "mean_absolute_difference_as_percent_of_the_mean_size": 25.4, "mean_absolute_difference_in_changes_between_members_as_percent_of_their_mean_size": 253.8}, "RPBE against r²SCAN+rVV10": {"on_each_member's_sign": {"agree": 0, "disagree": 2}, "on_each_pair's_order": {"agree": 1, "disagree": 0}, "mean_difference": 1.53, "mean_absolute_difference_as_percent_of_the_mean_size": 158.5, "mean_absolute_difference_in_changes_between_members_as_percent_of_their_mean_size": 46.2}}}, {"quantity": "the reaction energy, in eV", "methods_and_checks": ["Plane-wave PAW DFT on slabs in the DFT code, with no zero-point terms. A learned potential proposed the structures, r²SCAN+rVV10 converged them, and any other method is a single point on those. This sort of step missed our check against measurements. Against 4 measured apparent activation energies, of silanes with silica's OH and of water with Al–CH₃, with zero-point terms added, r²SCAN+rVV10 was off by 0.27 eV on average (31% of their mean size), and too low in 2. On the same structures the error was 0.26 eV (30%) in HSE06-D3(BJ), 0.28 eV (33%) in rev-vdW-DF2, 0.48 eV (56%) in RPBE. Of 5 differences over 0.3 eV between those cases, r²SCAN+rVV10 had the right sign in 3, and was off by 0.45 eV (55%) on average. One reference was measured in supercritical CO₂, and one is our slope through two measured rates. No barrier of a metal precursor, or on a nitride, was checked. As a rough test of energies, one molecule's ligand exchanges in r²SCAN+rVV10 released this share of a whole cycle's measured heat, which includes the film's condensation: 72% for Al₂O₃. RPBE has no dispersion term, so can put a state that dispersion binds, as it does a large adsorbed molecule, far too high. The methods' agreement is therefore also counted without it."], "members": [{"member": "Cl", "note": "Its own record lists a doubt. Its barrier is out of a deeper well, in which a bond has already changed.", "r²SCAN+rVV10": -0.51, "HSE06-D3(BJ)": -0.78, "rev-vdW-DF2": -0.24, "RPBE": 0.38}, {"member": "NMe₂", "note": "Its own record lists a doubt. In RPBE another of its products lies lower. Its largest rise ends at a product far above its lowest.", "rev-vdW-DF2": -1.22, "RPBE": 0.22}]}]}